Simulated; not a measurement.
{"formula": "Sr10(PO4)6S", "space_group": "P-3", "property": "vacancy", "of": {"defect": "O vacancy", "site": ["O", "6g", 0.0999, 0.3813, 0.0694], "charge": 0}, "method": {"name": "r²SCAN supercell, relaxed in a fixed cell", "program": "dft", "known_error": "In 25 pure metals the vacancy's energy was 0.3 eV from the measured one on average and up to 1.1 eV off, and O's in twelve oxides 0.8 eV and up to 1.9; no alloy or metallic compound was checked, and of magnetic compounds only two oxides, whose O vacancies were 0.3 and 0.9 eV too high."}, "notes": ["It is in a supercell of 123 atoms that repeats every 12.2 Å.", "In the compound the chemical potential of O is at most its element's, and wherever it is lower, the vacancy costs less by as much.", "Only the neutral defect was calculated, though in a crystal with a gap a charged one may cost less.", "An element's sites are numbered in the order in which the structure lists them.", "The remaining notes are on the crystal's structure and ground state.", "The gap in r²SCAN is typically 20 to 30% too narrow, by our tests."], "structure": {"cell": {"a": 9.825, "c": 7.216}, "sites": [["Sr", "2d", "1/3", "2/3", 0.0192], ["Sr", "2d", "1/3", "2/3", 0.5212], ["Sr", "6g", 0.0133, 0.2584, 0.7583], ["P", "6g", 0.0299, 0.3993, 0.2527], ["O", "6g", 0.0661, 0.312, 0.4056], ["O", "6g", 0.0999, 0.3813, 0.0694], ["O", "6g", 0.1135, 0.5778, 0.2936], ["O", "6g", 0.1495, 0.6697, 0.7613], ["S", "1a", 0, 0, 0]], "relaxed_in": "r²SCAN", "starting_structure": "a measured one from the Crystallography Open Database"}, "values": {"formation_energy_with_its_atom_put_in_its_element_eV": 5.07, "the_same_with_no_atom_moved_eV": 5.48, "element_as": "O₂ molecules", "change_of_net_moment_muB": 0.0}, "ground_state": {"method": "r²SCAN", "program": "dft", "energy_above_hull_meV_per_atom": 0, "magnetic_order": "none"}, "notes_on_the_results": {"notes": ["Of the sites that DFT relaxed, the cheapest is O2.", "Relaxing moves the nearest atom, P, by 0.24 Å inwards.", "The crystal's gap in r²SCAN is 3.89 eV, and the vacancy leaves 2.0 electrons in it, about 0.6 eV above the valence band.", "A learned potential (PET-OMat) gave DFT its first guesses, and found no other low minimum by pushing the atoms around this vacancy. Also relaxed: O1, 0.13 eV higher (its largest move is O's 0.18 Å and its highest filled level lies about 0.5 eV above the valence band); O3, 0.16 eV higher (its largest move is O's 0.29 Å and its highest filled level lies about 0.5 eV above the valence band); O4, 0.28 eV higher (its largest move is P's 0.19 Å and its highest filled level lies about 0.4 eV above the valence band)."]}, "run_times": {"this_property": ["The learned potential PET-OMat, relaxations of a supercell with a vacancy (122 atoms, 4 defect positions): 3.7 min on 16 vCPUs (Intel Xeon).", "r²SCAN relaxation in a fixed cell, 5 runs (4 k-points): from 44 s (122 atoms, 7 steps) to 76 s (123 atoms, 5 steps) on 16 vCPUs (Intel Xeon), summing to 4.9 min.", "r²SCAN single point, 15 runs: from 24 s (41 atoms, 81 k-points) to 5.4 min (122 atoms, 3×3×3 k-mesh) on 16 vCPUs (Intel Xeon), summing to 21 min.", "r²SCAN single point (41 atoms, 12 k-points): 14 s on 4 vCPUs (AMD EPYC).", "Together these used 8.0 vCPU-hours.", "Its runs, timed or not, include those on the perfect crystal, but not any shared ones behind its element's energy."]}}